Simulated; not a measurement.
{"material": "amorphous SiO₂/largely crystalline HfO₂ with an oxide layer of Be, at 10.9×10¹⁴ cations/cm²", "family": "thinner and thicker dipole layers between amorphous silica and largely crystalline hafnia", "design": {"dopant": "Be", "codopant": null, "share": 50, "cations": 12}, "added_cations_1e14_per_cm2": {"Be": 10.88}, "method": "Learned potentials made this structure. NEP89 quenched the two films, and PET-MAD relaxed them, and then, with every mass set to 25 u, melted the middle of the stack at 5000 K, held it at 3200 K for 4.5 ps, cooled it to 1400 K in 9 ps and then to 100 K, and relaxed it. r²SCAN at 500 eV (PAW, Γ point, dipole correction) then relaxed it for up to 12 steps, towards 0.12 eV/Å. Atoms tagged 0 stayed where the potentials put them, and those tagged 2 moved as one body. The undoped stacks' and crystalline oxides' values were calculated beforehand in the DFT code, with the same PAW files. A threshold shift is the vacuum step of a blank, which is the same stack with a layer of HfO₂, less this stack's. The blank's layer has as many cations as this one. What HSE06 adds to the blank is taken from a blank with eight. No cell was tested for whether bonds still join the silica to the hafnia.", "check_against_measurements": "At this dose the method failed its check. With La, Al and Y, mean shifts from the blank were 0.37 V off, where predicting no shift gives 0.29, though the three came out in the measured order. From the stack with no layer, which wasn't the check's zero, they were 0.20 V off. The measured values were interpolated or scaled from other doses, and the other elements and quantities are unchecked at this one. No measured shift was compared for Be.", "limits": "There is no silicon channel, gate metal or fixed charge, and the layer was put at the interface by hand. The potentials have no explicit long-range electrostatics. PET-MAD's energies favour large dipoles more than r²SCAN's do, so it probably exaggerates differences between layers. The slab's free faces can set its gap. The melt's height is fixed by an assumed volume for each oxide, which the added thickness mostly repeats.", "note": "This is one small glass. Its step scatters from glass to glass by 0.6 to 1.2 V, depending on the layer, so only the mean of many is a prediction. A state's shares are as the DFT code divides it among the atoms, and another division would give other shares.", "zero_of_the_shifts": "The blank only adds HfO₂ to HfO₂, which should shift nothing, yet its vacuum step lies 0.41 ± 0.05 V from that of the stack with no layer, for an unknown cause. So the zero of these shifts is unsure by about that much, and those from the blank were mostly more negative than the measured ones. This layer's mean shift is negative from the blank and positive from the stack with no layer, so the calculation doesn't show which way it moves a threshold.", "threshold_shift_of_all_cells_V": {"mean": -0.054, "standard_error": 0.084, "cells": 128, "mean_from_the_stack_with_no_layer": 0.356}, "r2SCAN": {"vacuum_step_hafnia_less_silica_eV": -2.296, "slab_gap_eV": 3.977, "highest_filled_state_shares": {"O": 0.93, "Si": 0.0, "Hf": 0.05, "Be": 0.01}, "lowest_empty_state_shares": {"O": 0.38, "Si": 0.0, "Hf": 0.61, "Be": 0.0}, "threshold_shift_V": 1.199, "largest_force_left_eV_per_angstrom": 0.094, "dopants": {"Be": {"effective_coordination_number": 3.04, "oxygen_bond_angstrom": 1.564, "share_of_its_oxygens_on_Si": 0.41, "share_of_its_oxygens_on_Hf": 0.63}}, "Si_O_Si_bridges": 39, "oxygens_on_one_Si": 18, "O_O_bonds": 0}, "structure_from_the_learned_potentials": {"cell_angstrom": [10.5, 10.5, 29.0], "elements": "O O Si O Si Si Si O O O O Si O O O O O O O Si O Si O Si O Si Si O O Si O Si O O O O O Si O O Si O Si Si O O Si O O O O Si Si O O O Si O Si O O O O O O O O Si O Si Si O O O O O Hf O O Hf Hf Hf O O Hf O O O O O Hf O O Hf Hf Hf Hf O O O O O Hf O Hf O O O Hf O O O O O O O Hf Hf Hf Hf Hf O Hf Hf O O O O O O Hf O O Hf O O O Hf O O Hf O O O Be O Be O Be O O Be O O Be O O Be O Be O Be Be O Be Be Be O", "tags": "101011100100100101101010100100100100001110111010000001001110011101100010112121111111211222211212121111211221211222221111112121111111211112211111111111111111111111111111", "positions_angstrom": [[1.295, 1.168, 11.218], [4.858, 1.587, 7.952], [4.855, 6.662, 9.808], [4.294, 5.002, 7.03], [8.527, 5.684, 12.413], [2.841, 0.776, 11.593], [4.504, 8.794, 14.578], [9.667, 4.363, 6.434], [8.791, 8.791, 8.578], [1.353, 0.794, 14.115], [9.619, 6.216, 8.098], [8.195, 3.984, 7.055], [4.29, 5.403, 10.669], [8.882, 0.385, 5.483], [7.023, 5.058, 6.699], [8.267, 4.874, 11.048], [2.601, 3.229, 6.218], [5.239, 6.079, 12.988], [9.911, 2.868, 10.505], [2.325, 1.642, 6.319], [0.251, 8.736, 12.909], [7.65, 1.052, 6.329], [2.962, 8.62, 14.125], [9.894, 7.629, 8.834], [3.308, 4.251, 12.836], [5.708, 5.776, 7.287], [1.197, 8.036, 6.558], [10.042, 6.179, 12.623], [0.794, 8.129, 8.156], [0.125, 5.529, 7.004], [5.533, 7.687, 10.867], [8.999, 10.402, 8.584], [2.305, 1.253, 7.922], [5.161, 7.899, 15.736], [0.942, 1.291, 5.577], [7.701, 0.554, 7.881], [5.988, 5.991, 8.875], [3.509, 1.893, 8.829], [7.664, 8.369, 16.912], [7.597, 7.048, 12.416], [4.58, 4.808, 12.144], [0.524, 9.231, 5.706], [6.023, 7.356, 12.36], [0.223, 1.895, 13.777], [0.163, 7.731, 15.626], [8.339, 3.732, 8.652], [0.143, 6.356, 16.4], [3.242, 3.494, 8.839], [4.696, 9.592, 7.395], [5.389, 7.23, 6.625], [7.774, 2.646, 6.276], [4.857, 0.524, 6.694], [4.173, 8.086, 7.303], [7.354, 2.372, 10.767], [3.883, 7.493, 8.797], [3.593, 0.827, 5.71], [8.411, 3.452, 10.238], [3.026, 9.713, 11.716], [0.376, 7.425, 11.914], [1.544, 5.079, 7.664], [6.196, 0.616, 5.796], [9.667, 1.341, 12.656], [3.7, 1.353, 10.321], [10.152, 7.533, 10.44], [0.556, 6.672, 5.938], [9.404, 0.334, 10.112], [7.581, 9.407, 14.476], [10.387, 0.167, 6.063], [2.803, 8.039, 6.442], [2.924, 4.26, 7.434], [10.194, 1.382, 11.084], [10.269, 0.291, 7.674], [4.875, 2.807, 20.33], [8.27, 1.071, 20.626], [5.95, 4.544, 21.693], [6.034, 3.304, 14.845], [1.675, 6.29, 22.67], [4.859, 6.267, 20.332], [1.426, 10.129, 16.723], [1.239, 6.431, 19.072], [5.916, 9.692, 17.2], [0.082, 1.159, 16.87], [10.174, 2.472, 15.241], [0.459, 8.317, 19.067], [9.36, 1.041, 22.448], [0.76, 0.952, 19.012], [9.372, 10.32, 17.988], [5.948, 1.043, 21.7], [8.146, 2.791, 22.794], [3.004, 8.042, 22.631], [6.838, 6.296, 21.075], [2.915, 7.824, 18.936], [9.987, 5.124, 15.55], [1.675, 9.787, 22.674], [3.965, 8.027, 20.85], [6.838, 2.792, 21.075], [1.254, 2.869, 19.182], [8.144, 6.286, 22.79], [5.012, 4.983, 16.738], [5.466, 7.845, 18.204], [7.561, 4.565, 16.668], [3.22, 1.215, 18.884], [9.362, 4.542, 22.435], [2.868, 4.417, 18.862], [4.75, 1.742, 14.373], [3.0, 1.04, 22.621], [10.423, 2.784, 21.732], [1.606, 5.997, 17.099], [6.838, 9.794, 21.078], [8.373, 4.588, 20.691], [2.349, 6.241, 20.802], [8.143, 9.788, 22.801], [10.422, 6.289, 21.734], [10.422, 9.787, 21.743], [5.947, 8.043, 21.702], [0.635, 4.537, 23.508], [3.94, 4.524, 20.789], [3.993, 1.038, 20.83], [0.875, 9.394, 14.689], [8.646, 4.463, 18.601], [6.436, 6.492, 17.039], [2.007, 4.316, 15.127], [9.36, 8.042, 22.444], [8.942, 8.484, 18.588], [3.002, 4.543, 22.62], [8.409, 8.045, 20.61], [3.865, 9.624, 17.483], [2.448, 9.79, 20.778], [1.524, 2.77, 17.224], [9.7, 6.481, 17.785], [3.051, 4.105, 16.799], [4.872, 9.764, 20.33], [0.635, 1.042, 23.517], [7.819, 1.196, 18.424], [7.212, 9.718, 19.042], [9.403, 2.548, 17.995], [7.2, 3.059, 19.082], [1.674, 2.789, 22.668], [0.634, 8.036, 23.515], [9.766, 10.444, 15.359], [2.064, 9.912, 18.633], [4.074, 2.328, 16.39], [0.163, 4.608, 19.281], [2.421, 2.794, 20.847], [4.02, 8.178, 17.962], [7.613, 6.609, 15.301], [6.439, 2.164, 11.91], [3.518, 1.528, 12.904], [6.666, 3.979, 13.627], [5.538, 8.708, 13.215], [5.7, 1.0, 18.141], [2.623, 8.469, 12.42], [5.773, 3.638, 12.355], [8.038, 4.7, 13.676], [2.082, 4.056, 13.592], [6.265, 1.049, 13.072], [0.725, 3.392, 13.322], [4.286, 1.469, 17.763], [4.956, 10.324, 15.067], [7.791, 8.115, 15.317], [1.963, 7.203, 11.881], [0.398, 3.921, 14.985], [8.27, 10.438, 15.398], [7.316, 6.102, 18.908], [8.357, 5.22, 15.265], [6.542, 10.068, 13.561], [6.141, 4.002, 16.206], [7.405, 0.622, 16.457]]}, "structure_after_r2SCAN": {"cell_angstrom": [10.5, 10.5, 29.0], "elements": "O O Si O Si Si Si O O O O Si O O O O O O O Si O Si O Si O Si Si O O Si O Si O O O O O Si O O Si O Si Si O O Si O O O O Si Si O O O Si O Si O O O O O O O O Si O Si Si O O O O O Hf O O Hf Hf Hf O O Hf O O O O O Hf O O Hf Hf Hf Hf O O O O O Hf O Hf O O O Hf O O O O O O O Hf Hf Hf Hf Hf O Hf Hf O O O O O O Hf O O Hf O O O Hf O O Hf O O O Be O Be O Be O O Be O O Be O O Be O Be O Be Be O Be Be Be O", "tags": "101011100100100101101010100100100100001110111010000001001110011101100010112121111111211222211212121111211221211222221111112121111111211112211111111111111111111111111111", "positions_angstrom": [[1.184, 1.239, 11.142], [4.858, 1.587, 7.952], [4.825, 6.645, 9.788], [4.294, 5.002, 7.03], [8.307, 5.759, 12.4], [2.696, 0.776, 11.519], [4.176, 8.912, 14.515], [9.667, 4.363, 6.434], [8.791, 8.791, 8.578], [1.081, 1.013, 14.183], [9.619, 6.216, 8.098], [8.195, 3.984, 7.055], [4.167, 5.419, 10.624], [8.882, 0.385, 5.483], [7.023, 5.058, 6.699], [8.127, 4.942, 11.029], [2.601, 3.229, 6.218], [5.016, 6.099, 12.983], [9.811, 2.941, 10.512], [2.325, 1.642, 6.319], [0.078, 8.84, 12.818], [7.65, 1.052, 6.329], [2.626, 8.787, 14.104], [9.894, 7.629, 8.834], [3.106, 4.258, 12.815], [5.708, 5.776, 7.287], [1.197, 8.036, 6.558], [9.809, 6.268, 12.675], [0.794, 8.129, 8.156], [0.125, 5.529, 7.004], [5.411, 7.695, 10.864], [8.999, 10.402, 8.584], [2.305, 1.253, 7.922], [4.75, 7.982, 15.677], [0.942, 1.291, 5.577], [7.701, 0.554, 7.881], [5.988, 5.991, 8.875], [3.509, 1.893, 8.829], [7.266, 8.548, 16.812], [7.377, 7.115, 12.428], [4.371, 4.836, 12.11], [0.524, 9.231, 5.706], [5.796, 7.392, 12.384], [-0.043, 2.076, 13.718], [-0.302, 7.958, 15.537], [8.339, 3.732, 8.652], [-0.272, 6.57, 16.296], [3.242, 3.494, 8.839], [4.696, 9.592, 7.395], [5.389, 7.23, 6.625], [7.774, 2.646, 6.276], [4.857, 0.524, 6.694], [4.173, 8.086, 7.303], [7.233, 2.444, 10.761], [3.883, 7.493, 8.797], [3.593, 0.827, 5.71], [8.309, 3.507, 10.24], [2.806, 9.707, 11.649], [0.204, 7.446, 11.938], [1.544, 5.079, 7.664], [6.196, 0.616, 5.796], [9.51, 1.396, 12.586], [3.658, 1.33, 10.317], [10.084, 7.509, 10.435], [0.556, 6.672, 5.938], [9.33, 0.365, 10.102], [7.295, 9.516, 14.371], [10.387, 0.167, 6.063], [2.803, 8.039, 6.442], [2.924, 4.26, 7.434], [10.088, 1.445, 11.042], [10.269, 0.291, 7.674], [4.432, 3.014, 20.194], [7.82, 1.274, 20.497], [5.495, 4.748, 21.556], [5.744, 3.415, 14.794], [1.22, 6.494, 22.533], [4.41, 6.465, 20.209], [1.01, 10.287, 16.636], [0.817, 6.626, 18.945], [5.52, 9.876, 17.119], [-0.299, 1.364, 16.739], [9.815, 2.698, 15.117], [0.042, 8.514, 18.958], [8.905, 1.246, 22.311], [0.357, 1.146, 18.887], [8.964, 10.529, 17.856], [5.493, 1.248, 21.564], [7.691, 2.995, 22.658], [2.55, 8.246, 22.495], [6.383, 6.5, 20.938], [2.503, 8.014, 18.804], [9.613, 5.313, 15.466], [1.22, 9.992, 22.537], [3.522, 8.228, 20.72], [6.384, 2.997, 20.939], [0.835, 3.066, 19.039], [7.689, 6.49, 22.654], [4.63, 5.115, 16.622], [5.064, 8.032, 18.118], [7.186, 4.736, 16.58], [2.808, 1.42, 18.745], [8.907, 4.746, 22.298], [2.442, 4.62, 18.728], [4.481, 1.846, 14.31], [2.546, 1.244, 22.484], [9.968, 2.988, 21.595], [1.196, 6.222, 16.977], [6.383, 9.998, 20.942], [7.926, 4.781, 20.566], [1.911, 6.448, 20.677], [7.689, 9.992, 22.664], [9.968, 6.493, 21.598], [9.967, 9.992, 21.606], [5.493, 8.248, 21.565], [0.18, 4.741, 23.371], [3.49, 4.727, 20.656], [3.545, 1.247, 20.699], [0.525, 9.592, 14.616], [8.238, 4.661, 18.49], [6.01, 6.664, 16.924], [1.642, 4.57, 15.002], [8.905, 8.246, 22.307], [8.537, 8.702, 18.468], [2.548, 4.748, 22.483], [7.96, 8.252, 20.479], [3.472, 9.814, 17.375], [2.008, 9.993, 20.655], [1.132, 2.968, 17.085], [9.284, 6.681, 17.683], [2.661, 4.287, 16.664], [4.427, 9.969, 20.188], [0.18, 1.246, 23.38], [7.411, 1.404, 18.285], [6.802, 9.931, 18.917], [9.015, 2.746, 17.882], [6.782, 3.258, 18.952], [1.219, 2.993, 22.531], [0.179, 8.24, 23.378], [9.403, 10.659, 15.219], [1.658, 10.098, 18.515], [3.673, 2.486, 16.252], [-0.256, 4.811, 19.174], [1.979, 2.992, 20.718], [3.622, 8.363, 17.842], [7.244, 6.762, 15.22], [6.239, 2.217, 11.84], [3.277, 1.53, 12.859], [6.415, 4.036, 13.577], [5.236, 8.756, 13.182], [5.294, 1.203, 18.012], [2.331, 8.541, 12.45], [5.557, 3.667, 12.296], [7.762, 4.785, 13.644], [1.801, 4.23, 13.489], [6.018, 1.122, 13.004], [0.445, 3.556, 13.207], [3.872, 1.648, 17.622], [4.647, 10.426, 15.01], [7.496, 8.256, 15.246], [1.782, 7.182, 12.01], [0.043, 4.148, 14.845], [7.909, 10.604, 15.278], [6.88, 6.278, 18.801], [7.986, 5.372, 15.204], [6.27, 10.143, 13.437], [5.784, 4.154, 16.128], [7.019, 0.787, 16.323]]}, "run_times": ["melt and quench of 2 cells with the learned potential PET-MAD, 64 runs (168 atoms): 2,757 to 4,748 s each on 4 vCPUs (AMD EPYC, Intel Xeon).", "r²SCAN relaxation, 128 runs (168 atoms): 110 to 756 s each on 16 vCPUs (AMD EPYC, Intel Xeon).", "HSE06 single point, 4 runs (168 atoms): 396 to 638 s each on 16 vCPUs (AMD EPYC, Intel Xeon)."]}